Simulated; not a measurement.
{"formula": "La2CuSi", "space_group": "Amm2", "property": "optical response and colour of a metal", "method": {"name": "r²SCAN", "program": "dft", "known_error": "In our tests on 21 metals, its reflectance near 633 nm missed the measured one by 4 percentage points in the median, but by 19 to 28 in copper, TiN and AuAl₂, and in an earlier test by 38 in VN."}, "notes": ["The spectrum is that of independent particles, without local fields or spin–orbit coupling. The free electrons' damping isn't calculated, but taken as 0.1 eV. The transitions between bands are smeared by 0.1 eV, and their lifetimes, which would smooth peaks and dips, are left out.", "A reflectance is a flat surface's at normal incidence, and the colour is that of its mirror reflection in daylight. They and ε are means over polarisations. The film is free-standing and has that mean ε, and the sunlight is AM1.5G. The sphere is far smaller than the wavelength, and a value for a range is a mean over photon energy. The dip is the lowest clear local minimum from 390 to 750 nm, and its place is only rough.", "r²SCAN puts the filled d bands of Cu too high, so any transitions from them begin too low, in a true metal by some tenths of an eV. These are the figures of the magnetic order that is given, and can change much with that order. The plasma energy and colour can be far off if the moments are false. r²SCAN misplaces the f levels of La, so the transitions from or to them are unreliable.", "The lowest plasmon is taken as the first energy at which ε₁ rises through zero with an ε₂ under 2, or under 5 if that zero is sharp. The strongest peak of energy loss can lie far higher. Over 8 eV ε₁ often grazes zero, so the plasmon can be many eV wide, and another zero could have counted. Its energy hasn't been tested against measurement."], "caution": "The crystal's structure or ground state is in some doubt; see the notes after the results.", "structure": {"cell": {"a": 4.224, "b": 4.313, "c": 11.311}, "sites": [["La", "2a", 0, 0, 0], ["La", "2b", 0.5, 0, 0.2852], ["Cu", "2a", 0, 0, 0.6959], ["Si", "2b", 0.5, 0, 0.58]], "relaxed_in": "r²SCAN", "starting_structure": "a calculated one from the Alexandria database"}, "values": {"unscreened_plasma_energy_of_free_electrons_eV": 2.35, "least_unscreened_plasma_energy_over_polarisations_eV": 2.17, "polarisation_of_plasmon_and_onset": "along a", "lowest_plasmon_eV": 12.49, "interband_onset_eV": null, "reflectance_percent": {"450 nm": 49, "550 nm": 54, "633 nm": 51, "650 nm": 50}, "permittivity_at_633_nm": {"ε1": 3.1, "ε2": 19}, "dip_in_reflectance": {"wavelength_nm": 660, "reflectance_percent": 49}, "interband_ε2": {"0.5 eV": 47, "0.75 eV": 45, "1 eV": 33, "1.25 eV": 25, "1.5 eV": 21, "2 eV": 20, "3 eV": 10, "5 eV": 6.7}, "colour_CIELAB": {"L*": 78, "a*": -2, "b*": 4, "C*": 4}, "sunlight_absorbed_by_an_opaque_piece_percent": 46, "daylight_through_a_10_nm_film_percent": 25, "width_of_hyperbolic_range_eV": 0.0, "absorption_of_a_small_sphere_in_water_um2_per_um3": {"400 to 700 nm": 18, "700 to 1350 nm": 6.0}, "mean_interband_ε2_from_800_to_2500_nm": 34}, "ground_state": {"method": "r²SCAN", "program": "dft", "energy_above_hull_meV_per_atom": 38, "magnetic_order": "ferromagnetic"}, "notes_on_the_results": {"notes": ["The free electrons' plasma energy is 2.35 eV (2.6 along a, 2.3 along b and 2.2 along c). The plasmon is given for light polarised along a, where the crystal conducts best. That polarisation's ε₁ first rises through zero at 0.40 eV, but with an ε₂ of 67 that is too damped to count as a plasmon. The lowest zero that is sharp, or has little loss, is the plasmon at 12.49 eV.", "For light polarised along a, the ε₂ of the transitions between bands is already over 1 at 0.3 eV, the lowest energy that is looked at, so no onset is given. A clear window, in which it stays under 1 just above the plasmon, is looked for only where the plasmon lies under 5 eV.", "At 633 nm, depending on the polarisation, it reflects 49% along a, 52% along b and 51% along c, a contrast of 3 points.", "The absorption of a small sphere of it in water has no strong, clear peak between 0.5 and 5 eV, but rises to 64 μm² per μm³ by 5 eV. The sphere's plasmon needs ε₁ near −3.5 and a small ε₂.", "From 0.74 eV to 1.71 eV, ε₁ is negative for one polarisation and positive for another, and that is the widest of several such stretches. But to count as hyperbolic it has to be larger in size than ε₂ in both, and no such range is 0.05 eV wide. Within that stretch it comes nearest at 1.46 eV, where ε is −5.2 + 21i along a, 5.8 + 23i along b and 0.79 + 22i along c.", "The remaining notes are on the crystal's structure and ground state.", "DFT often gives a metal weak moments that the real one lacks, so this one's may not be real."]}, "run_times": {"this_property": ["r²SCAN single point with independent-particle optics (4 atoms, 2,112 k-points, 1,056-point k-mesh for the optics, 78 bands, k·p interpolation between the k-points, spin-polarised): 86 s on 16 vCPUs (AMD EPYC)."]}}